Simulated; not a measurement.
{"formula": "Ba3SeS2", "space_group": "C2/c", "property": "relaxed structure and formation energy", "method": {"name": "r²SCAN+rVV10", "program": "dft"}, "notes": ["A learned potential took the relaxation's first steps, and DFT finished it. No distortion of lower symmetry was looked for, except any that an order of spins or orbitals brings, so the crystal may be unstable against one.", "The hull is built from a list of measured and predicted phases of these elements, in the same method. Most of those were relaxed by a learned potential and then loosely by DFT, which in a few left the potential's cell as it was.", "A label such as Ba1 counts that element's sites, in the structure's order.", "The formation energy is relative to bcc Ba, trigonal Se and orthorhombic S₈.", "The gap in r²SCAN+rVV10 is typically 20 to 30% too narrow, by our tests."], "caution": "Some of these results are doubtful; see the notes after them.", "structure": {"cell": {"a": 7.919, "b": 13.716, "c": 7.914, "beta": 109.45}, "sites": [["Ba", "4c", 0.25, 0.25, 0], ["Ba", "8f", 0.2422, 0.0861, 0.501], ["Se", "4e", 0, 0.582, 0.25], ["S", "4e", 0, 0.251, 0.25], ["S", "4e", 0, 0.9165, 0.25]], "relaxed_in": "r²SCAN+rVV10", "before_relaxation": {"source": "a calculated one from the Alexandria database", "space_group": "C2/c", "cell": {"a": 8.007, "b": 13.864, "c": 7.997, "beta": 109.45}, "sites": [["Ba", "4c", 0.25, 0.25, 0], ["Ba", "8f", 0.2421, 0.0862, 0.5012], ["Se", "4e", 0, 0.5821, 0.25], ["S", "4e", 0, 0.2509, 0.25], ["S", "4e", 0, 0.9165, 0.25]]}}, "values": {"formation_energy_eV_per_atom": -2.425, "energy_above_hull_meV_per_atom": 6, "cohesive_energy_eV_per_atom": 5.01, "band_gap_eV": 2.39, "gap_is_direct": false, "least_direct_gap_eV": 2.53, "density_g_per_cm3": 4.55, "volume_Å3_per_atom": 33.77, "magnetic_order": "none", "dimensions_of_bonding": 3, "is_polar": false, "nearest_neighbours_Å": {"Ba–S": 3.17, "Ba–Se": 3.25}, "neighbours": {"Ba1": "4 S at 3.23 Å and 2 Se at 3.25 Å [BaS₄Se₂ octahedron]", "Ba2": "4 S at 3.17 to 3.24 Å and 2 Se at 3.27 and 3.29 Å [BaS₄Se₂ octahedron]", "Se": "6 Ba (2 at 3.25, 2 at 3.27 and 2 at 3.29 Å)", "S1": "6 Ba (2 at 3.19, 2 at 3.22 and 2 at 3.23 Å)", "S2": "6 Ba (2 at 3.17, 2 at 3.23 and 2 at 3.24 Å)"}, "lowest_mixture_of_other_formulas": [{"formula": "BaS", "space_group": "Fm-3m", "share_of_atoms": 0.667, "formation_energy_eV_per_atom": -2.448, "structure_is_from": "the Materials Project"}, {"formula": "BaSe", "space_group": "Fm-3m", "share_of_atoms": 0.333, "formation_energy_eV_per_atom": -2.395, "structure_is_from": "the Materials Project"}], "energy_above_that_mixture_meV_per_atom": 6}, "notes_on_the_results": {"notes": ["Through its 2 Se and 4 S, each Ba shares edges with 12 Ba, and corners with 6 Ba (Ba–S/Se–Ba 178 to 180°).", "Another structure of this formula, one from OQMD in space group P-3m1, lies 2 meV per atom below the crystal, which counts as a tie, and has nearly the same volume.", "No moments survive from a start with parallel spins.", "The band gap is indirect, from Γ to the zone-boundary point k = (0, 1, 0). The least direct gap lies at the zone-boundary point k = (0.5, 0.5, −0.5). Here k is in the reciprocal axes of the conventional cell."], "on_the_method": {"known_error": "On compounds with a large volume per atom in our tests, it missed measured formation enthalpies by 0.06 eV per atom and volumes by 1.7% on average. Its competing phases and elements may have used any of our builds. Put on one zero, their energies agreed within 0.13 meV per atom in nine of ten, but about one magnetic run in fifty ended in another state."}}, "run_times": {"relaxation_and_ground_state": ["The learned potential PET-MAD, first guess at the structure, which DFT may not use (12 atoms): 13 s on 4 vCPUs (AMD EPYC).", "r²SCAN+rVV10 single point (12 atoms, 3×3×3 k-mesh, spin-polarised): 16 s on 4 vCPUs (AMD EPYC).", "r²SCAN+rVV10 single point (12 atoms, 96 k-points): 7 s on 16 vCPUs (AMD EPYC).", "r²SCAN+rVV10 relaxation (12 atoms, 3×3×3 k-mesh, 5 steps): 7 s on 16 vCPUs (AMD EPYC).", "r²SCAN+rVV10 single point with band energies, 2 runs (12 atoms, 3×3×3 k-mesh): 9 s (bands at 45 k-points) and 14 s (bands at 80 k-points) on 16 vCPUs (AMD EPYC).", "r²SCAN+rVV10 single point with band energies (12 atoms, 3×3×3 k-mesh, bands at 11 k-points): 12 s on 4 vCPUs (AMD EPYC).", "Together these used 13 vCPU-minutes."]}}